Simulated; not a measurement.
{"formula": "RbSn2Cl5", "space_group": "I4/mcm", "property": "band gap", "method": {"name": "HSE06, without phonons or spin–orbit coupling, but for the values that name the coupling", "program": "dft", "known_error": "In our tests on 31 oxides and halides of Zn, Cd, Ga, In, Ge, Sn or Sb, HSE06's gap was nearly always narrower than the measured one, by 0.55 eV on average."}, "notes": ["HSE06's band edges were sought on its k-mesh, at points where the ground state's bands lie at or near their edges, and where its own levels pointed to a narrower gap. So a place that symmetry doesn't fix is usually taken from those bands, and is only rough.", "The change that spin–orbit coupling makes to the gap is from HSE06 made self-consistent with it.", "Coordinates of k are in the reciprocal axes of the conventional cell."], "structure": {"cell": {"a": 7.99, "c": 14.056}, "sites": [["Rb", "4a", 0, 0, 0.25], ["Sn", "8h", 0.1751, 0.6751, 0], ["Cl", "4c", 0, 0, 0], ["Cl", "16l", 0.1669, 0.6669, 0.3665]], "relaxed_in": "r²SCAN+rVV10", "starting_structure": "a calculated one from the Materials Cloud three-dimensional crystals database, as copied in the data set Massive Atomic Diversity"}, "values": {"band_gap_eV": 3.78, "gap_type": "indirect", "valence_top_at": "near k = (0.31, 0.31, 1)", "conduction_bottom_at": "zone-boundary point k = (0, 0, 1)", "least_direct_gap_eV": 3.88, "least_direct_gap_at": "zone-boundary point k = (0, 0, 1)", "band_gap_with_spin_orbit_eV": 3.73, "least_direct_gap_with_spin_orbit_eV": 3.82}, "ground_state": {"method": "r²SCAN+rVV10", "program": "dft", "energy_above_hull_meV_per_atom": 0, "band_gap_eV": 3.2, "band_gap_with_spin_orbit_eV": 3.15, "magnetic_order": "none"}, "run_times": {"this_property": ["HSE06 single point with band energies, 2 runs (16 atoms, 16 k-points): 24 s (bands at 1 k-point) and 25 s (bands at 3 k-points) on 16 vCPUs (AMD EPYC).", "HSE06+SOC single point with band energies (16 atoms, 16 k-points, bands at 1 k-point): 96 s on 32 vCPUs (AMD EPYC).", "Together these used 64 vCPU-minutes."]}}